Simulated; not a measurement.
{"formula": "Ca3AgGa3Ge2", "space_group": "P-62m", "property": "plasma frequency and Fermi velocity", "method": {"name": "r²SCAN", "program": "The DFT code and BoltzTraP2 26.3.1", "known_error": "In our tests on 28 metals, its plasma frequencies missed the measured ones by 13% in the median and were mostly too high, most of all in the magnets Fe and FeSn, at 1.7 and 2.6 times the measured."}, "notes": ["BoltzTraP2 interpolated the bands from 112 irreducible k-points. The sums over the Fermi surface are at 300 K, without spin–orbit coupling. The plasma frequency is Drude's, unscreened. All electrons are taken to have one mean free path λ, which isn't calculated. Correlations that make electrons heavier are left out."], "structure": {"cell": {"a": 7.036, "c": 4.406}, "sites": [["Ca", "3f", 0.4253, 0, 0], ["Ag", "1a", 0, 0, 0], ["Ga", "3g", 0.7578, 0, 0.5], ["Ge", "2d", "1/3", "2/3", 0.5]], "relaxed_in": "r²SCAN", "starting_structure": "a calculated one from the Alexandria database"}, "values": {"plasma_frequency_eV": 3.38, "rms_fermi_velocity_1e5_m_per_s": 7.04, "resistivity_times_mean_free_path_1e-16_ohm_m2": 31.4, "lowest_plasma_frequency_eV": 3.19, "highest_plasma_frequency_eV": 3.73, "resistivity_times_mean_free_path_along_best_axis_1e-16_ohm_m2": 24.2, "resistivity_times_mean_free_path_along_worst_axis_1e-16_ohm_m2": 36.9}, "ground_state": {"method": "r²SCAN", "program": "dft", "energy_above_hull_meV_per_atom": 29, "magnetic_order": "none"}, "notes_on_the_results": {"notes": ["The plasma frequency is 3.19 eV in the ab plane and 3.73 along c, with a root mean square of 3.38. On their own k-mesh, these sums have 0.19 states per eV and atom at the Fermi level.", "The resistivity times λ is 36.9 × 10⁻¹⁶ Ω m² in the ab plane and 24.2 along c, with a harmonic mean of 31.4."]}, "run_times": {"this_property": ["r²SCAN single point with band energies (9 atoms, 324 k-points, bands at 48 k-points): 24 s on 4 vCPUs (AMD EPYC).", "r²SCAN single point with band energies, 2 runs (9 atoms, 324 k-points): 12 s (bands at 112 k-points) and 19 s (bands at 320 k-points) on 16 vCPUs (AMD EPYC).", "BoltzTraP2, band interpolation and Boltzmann transport, 2 runs (9 atoms, 5 bands): 8 s (112 irreducible k-points) and 9 s (48 irreducible k-points) on 4 vCPUs (AMD EPYC).", "Together these used 11 vCPU-minutes."]}}